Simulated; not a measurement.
{"formula": "Mg14ZrSn", "space_group": "P-6m2", "property": "electric field gradients and quadrupole couplings", "method": {"name": "r²SCAN", "program": "dft", "known_error": "In our tests on 74 crystals, 83 quadrupole couplings of various elements lay typically 10% from the measured ones, and within 25% four times in five, though small ones can be far off."}, "notes": ["The gradients are for atoms at rest. Vzz is the tensor's principal value of largest size. A coupling is the size of eQVzz/h, for the isotope's tabulated quadrupole moment Q (Stone, IAEA, INDC(NDS)-0833, 2021). A site's number counts its element's sites in the structure's order.", "Spin–orbit coupling is left out, which can move the gradients at and beside Sn. In our tests it moved some heavy elements' by next to nothing, and Bi's in Bi₂Se₃ by over half."], "caution": "Some of these results are doubtful; see the notes after them.", "values": {"sites": {"Mg1": {"Vzz_1e21_V_per_m2": -0.13, "asymmetry": 0.0, "Vzz_axis": "along c", "isotope": "25Mg", "quadrupole_coupling_size_MHz": 0.614, "highest_NQR_line_MHz": 0.184}, "Mg2": {"Vzz_1e21_V_per_m2": -1.75, "asymmetry": 0.13, "Vzz_axis": "at right angles to c (towards a neighbouring Zr)", "isotope": "25Mg", "quadrupole_coupling_size_MHz": 8.41, "highest_NQR_line_MHz": 2.51}, "Mg3": {"Vzz_1e21_V_per_m2": -0.3, "asymmetry": 0.79, "Vzz_axis": "along c", "isotope": "25Mg", "quadrupole_coupling_size_MHz": 1.44, "highest_NQR_line_MHz": 0.396}, "Mg4": {"Vzz_1e21_V_per_m2": -0.75, "asymmetry": 0.16, "Vzz_axis": "towards a neighbouring Zr", "isotope": "25Mg", "quadrupole_coupling_size_MHz": 3.59, "highest_NQR_line_MHz": 1.07}, "Zr": {"Vzz_1e21_V_per_m2": null}, "Sn": {"Vzz_1e21_V_per_m2": -3.15, "asymmetry": 0.0}}}, "structure": {"cell": {"a": 6.36, "c": 10.252}, "sites": [["Mg", "2g", 0, 0, 0.2404], ["Mg", "3j", 0.8291, 0.1709, 0], ["Mg", "3k", 0.8353, 0.1647, 0.5], ["Mg", "6n", 0.4959, 0.5041, 0.2493], ["Zr", "1c", "1/3", "2/3", 0], ["Sn", "1d", "1/3", "2/3", 0.5]], "relaxed_in": "r²SCAN", "starting_structure": "a calculated one from the Alexandria database"}, "ground_state": {"method": "r²SCAN", "program": "dft", "energy_above_hull_meV_per_atom": 70, "magnetic_order": "none"}, "notes_on_the_results": {"notes": ["In 10²¹ V/m², Vzz comes out as −0.02 (asymmetry 0.00) at Zr. That isn't given as a value, since it changes much with the k-points.", "At Mg1, a coarser mesh of k-points changes the gradient by 6%.", "At Mg3, a coarser mesh of k-points changes the gradient by 8%.", "At Sn, a coarser mesh of k-points may change the gradient by up to a quarter, or by 0.04 × 10²¹ V/m² where it is small.", "The remaining notes are on the crystal's structure and ground state.", "Another structure of this formula, one from the Materials Project in space group Amm2, lies 14 meV per atom below the crystal."]}, "run_times": {"this_property": ["r²SCAN single point with electric field gradients (16 atoms, 700 k-points): 11 s on 16 vCPUs (AMD EPYC).", "r²SCAN single point with electric field gradients (16 atoms, 320 k-points): 30 s on 4 vCPUs (Intel Xeon).", "Together these used 4.9 vCPU-minutes."]}}